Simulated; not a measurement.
{"formula": "K4I2O9", "space_group": "P6_3/mmc", "property": "Bader charges", "method": {"name": "r²SCAN, with Bader's analysis of the density", "program": "our DFT code", "known_error": "In our tests on over 100 crystals, our DFT code's and VASP's mean charges of an element differed by 0.01 e in the median, and by about 0.3 e at most, in perchlorates, where our DFT code's match a calculation with all the electrons."}, "notes": ["Sites are numbered by element in the order of the structure's list, and are given only where an element's atoms differ by 0.05 e or more.", "A Bader charge is not an oxidation state: in a salt it's usually smaller, and in an alloy it also counts how the atoms share the space.", "Our own script averages the atoms' charges, and gives any maximum of the density on a bond between two like atoms of a non-metal or metalloid to those atoms.", "The values leave out spin–orbit coupling.", "The remaining notes are on the crystal's structure and ground state.", "The gap in r²SCAN is typically 20 to 30% too narrow, by our tests."], "values": {"mean_charges_e": {"K": 0.89, "I": 3.51, "O": -1.18}, "charges_of_unlike_sites_e": {"O1": -1.14, "O2": -1.19}, "mean_basin_volumes_Å3": {"K": 20.5, "I": 9.1, "O": 17.4}}, "structure": {"cell": {"a": 6.102, "c": 15.942}, "sites": [["K", "2a", 0, 0, 0], ["K", "2b", 0, 0, 0.25], ["K", "4f", "1/3", "2/3", 0.1104], ["I", "4f", "1/3", "2/3", 0.6595], ["O", "6h", 0.5315, 0.063, 0.25], ["O", "12k", 0.1828, 0.3656, 0.6066]], "relaxed_in": "r²SCAN", "starting_structure": "a measured one from the Crystallography Open Database"}, "ground_state": {"method": "r²SCAN", "program": "our DFT code", "energy_above_hull_meV_per_atom": 0, "magnetic_order": "none"}, "run_times": {"this_property": ["Our DFT code, r²SCAN single point with Bader charges (30 atoms, 108 k-points): 43 s on 4 vCPUs (AMD EPYC)."]}}